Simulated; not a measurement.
{"formula": "ZrSiS", "space_group": "P4/nmm", "property": "sound speeds, the Debye temperature, and rough estimates of the thermal conductivity", "method": {"name": "Christoffel's equation for sound, starting from the crystal as relaxed in rVV10", "program": "VASP 6.6.1", "run_in": "rVV10", "by_quantity": ["Debye temperature, longitudinal speed of sound, transverse speed of sound: rVV10, from the elastic constants"], "in_general": "The elastic constants, from strained cells in the ground state's own method, give the speeds and the Debye temperature. Cahill's model gives the conductivity of a glass, and Slack's formula a rough one for the crystal, with no scattering calculated and the anharmonicity guessed from Poisson's ratio. In our test on 51 measured crystals, with r²SCAN's elastic constants, Slack's was typically off by a factor of 2.6, either way. The ground state's own program gives the stresses. Our own scripts fit the elastic constants to them, and apply the published formulas."}, "structure": {"origin_choice": 2, "cell": {"a": 3.579, "c": 8.212}, "sites": [["Zr", "2c", 0.25, 0.25, 0.2674], ["Si", "2a", 0.75, 0.25, 0], ["S", "2c", 0.25, 0.25, 0.6226]], "relaxed_in": "rVV10", "starting_structure": "a measured one from the Crystallography Open Database"}, "values": {"longitudinal_sound_speed_of_a_polycrystal_in_km/s": 7.01, "shear_sound_speed_of_a_polycrystal_in_km/s": 4.2, "Debye_mean_of_the_sound_speeds_in_km/s": 4.62, "highest_sound_speed_in_any_direction_in_km/s": 7.55, "lowest_sound_speed_in_any_direction_in_km/s": 3.69, "acoustic_impedance_of_a_polycrystal_in_MRayl": 33.5, "Debye_temperature_from_the_elastic_constants_in_K": 529, "least_lattice_thermal_conductivity_at_300_K_by_Cahill's_model_in_W/(m_K)": 1.06, "lattice_thermal_conductivity_at_300_K_by_Slack's_formula_in_W/(m_K)": null}, "notes_on_the_results": {"notes": ["Sound, from the elastic constants by VASP's rVV10: in a polycrystal 7.01 km/s lengthwise and 4.20 in shear, from a bulk modulus of 122 GPa, a shear modulus of 84.2 GPa and a density of 4.78 g/cm³. Its acoustic impedance is 33.5 MRayl.", "The three waves' speeds in km/s are 7.16, 4.95 and 4.16 along a; 6.11, 4.16 and 4.16 along c. Over all directions they range from 3.69 to 7.55.", "Debye temperature: 529 K, from a mean speed of 4.62 km/s, which is over the single crystal's directions and weights the slowest waves most.", "Cahill's model gives 1.06 W/(m K) at 300 K for the conductivity that its lattice would have as a glass, which is roughly the least that it could have.", "In rVV10 it is a metal, whose electrons carry and scatter heat, so Slack's estimate is left out."]}, "run_times": {"this_calculation": ["The learned potential PET-OMat, finite-difference Hessian to precondition DFT's relaxation, 4 runs (6 atoms): 11 to 12 s each on 4 vCPUs (AMD EPYC), summing to 45 s.", "VASP, rVV10 relaxation in a fixed cell for the elastic constants, 4 runs (6 atoms, 3,249 k-points, 3 steps): 6.8 to 26 min each on 16 vCPUs, summing to 63 min.", "Together these used 17 vCPU-hours."]}}